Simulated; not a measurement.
{"formula": "CoF2", "space_group": "P4_2/mnm", "property": "the thermal expansion, the Grüneisen parameter, and the volume and bulk modulus when warm", "method": {"name": "quasi-harmonic phonons, starting from the crystal as relaxed in r²SCAN+U (U = 2.3 eV on Co)", "program": "The DFT code; the learned potential PET-OMat", "settings": {"functional": "PBEsol", "axes": false}, "run_in": "PBEsol", "by_quantity": ["bulk modulus: PBEsol, Reuss's bound at 300 K, on the crystal relaxed again in that", "Grüneisen parameter: PBEsol, quasi-harmonic to first order, at 300 K, on the crystal relaxed again in that", "heat capacity: PBEsol, quasi-harmonic to first order, at constant pressure, with the electrons' part, if any, at 300 K, on the crystal relaxed again in that", "linear thermal expansion: PBEsol, quasi-harmonic to first order, at 300 K, on the crystal relaxed again in that; a mean over directions", "mean linear thermal expansion: PBEsol, quasi-harmonic to first order, on the crystal relaxed again in that; a mean over directions"], "in_general": "Phonons at a few wavevectors are calculated with the crystal pulled and pushed, after relaxing it in the chosen functional. Grüneisen's relation gives the expansion, at the volume of 0 K. Further anharmonicity and magnetic disorder are left out. For 50 simple crystals at 300 K, PBEsol and r²SCAN were typically 5–10% off measurement, and one time in ten a quarter off (Adachi, 2009; Corruccini and Gniewek, 1961; others). The DFT code gives the forces and stresses. Our own scripts take the compliance and the phonons by finite differences, and sum over the modes. Learned potentials, on structures that they relaxed, usually guide the choice of wavevectors and swelling.", "caveats": ["Learned potentials only chose its wavevectors and screened its stability.", "Here the full approximation takes each frequency as a straight line in the strain. In our test on seven cubic crystals, a fifth to a third of its rise over the first-order value came from that simplification.", "This first-order formula was chosen here over the full quasi-harmonic one because it matched measured expansions better, and this crystal may have been among those compared."]}, "values": {"mean_linear_thermal_expansion_at_300_K_by_PBEsol_in_10⁻⁶/K": 8.3, "mean_linear_thermal_expansion_from_300_to_1000_K_by_PBEsol_in_10⁻⁶/K": 9.6, "mean_Grüneisen_parameter_at_300_K_by_PBEsol": 0.84, "thermal_pressure_coefficient_at_300_K_by_PBEsol_in_MPa/K": 2.79, "Reuss_bulk_modulus_at_300_K_by_PBEsol_in_GPa": "110.3 (and 115.7 at 0 K without vibrations)", "heat_capacity_at_constant_pressure_at_300_K_by_PBEsol_in_J/(K·mol_of_atoms)": 23.1, "volume_at_300_K_with_vibrations_by_PBEsol_in_Å³_per_atom": "11.51 (and 11.37 without them)", "mean_linear_thermal_expansion_at_300_K_in_the_full_quasi-harmonic_approximation_by_PBEsol_in_10⁻⁶/K": 8.8, "share_of_the_positive_part_of_the_expansion_at_300_K_that_modes_with_a_negative_Grüneisen_parameter_cancel_by_PBEsol_in_%": 21}, "structure": {"cell": {"a": 4.689, "c": 3.189}, "sites": [["Co", "2a", 0, 0, 0], ["F", "4f", 0.3042, 0.3042, 0]], "relaxed_in": "r²SCAN+U (U = 2.3 eV on Co)", "starting_structure": "a measured one from the Crystallography Open Database"}, "notes_on_the_results": {"notes": ["Thermal expansion, quasi-harmonic to first order, in the DFT code with PBEsol, after relaxing the crystal again in that method, to 11.37 Å³ per atom. Its largest moment there is 2.47 μB, where r²SCAN+U gave 2.64. The phonons are frozen waves at 6 special wavevectors, in supercells of up to 36 atoms, with the crystal pulled and pushed by up to 0.8%. As a check, a set that samples the zone more coarsely (one special wavevector, in a supercell of 24 atoms) gives a mean coefficient of 8.5 × 10⁻⁶/K and a mean Grüneisen parameter of 0.86. Both sets were chosen by the learned potential PET-OMat, which gives 9.4 × 10⁻⁶/K for the mean coefficient, on a structure that the potential relaxed and DFT didn't.", "At 300 K the mean linear coefficient is 8.3 × 10⁻⁶/K. The mean coefficient is 1.3 at 100 K, 6.2 at 200 K, 9.2 at 400 K, 9.6 at 500 K, 9.9 at 700 K, 9.8 at 1000 K and 9.6 at 1300 K, and averages 9.6 from 300 to 1000 K. The modes and the stiffness are kept as at 0 K, so a real crystal's coefficient usually rises further when hot.", "At 300 K the coefficient is the mean Grüneisen parameter, 0.84, times the heat capacity, 3.34 J/(K cm³), over three times the bulk modulus, 111.8 GPa by Reuss's bound, all at the volume that zero-point motion gives at 0 K. The first two multiply to the thermal pressure coefficient, by which the pressure rises at fixed volume: 2.79 MPa/K. The full quasi-harmonic approximation, which lets the crystal soften as it swells, gives 8.8 × 10⁻⁶/K, which is no surer. Here the full approximation takes each frequency as a straight line in the strain. In our test on seven cubic crystals, a fifth to a third of its rise over the first-order value came from that simplification.", "The lowest third of the modes, at 132 cm⁻¹ on average and with 54% of their kinetic energy on F, have a Grüneisen parameter of −0.31, and add −1.1 × 10⁻⁶/K to the mean coefficient. For the middle third (241 cm⁻¹, 63% on F) those are 1.00 and 3.2, and for the highest (374 cm⁻¹, 83% on F) 2.33 and 6.5. In the coarser set of wavevectors the parameters differ from these by up to 0.08, and the frequencies by up to 1%. The electrons add −0.3 × 10⁻⁶/K to the mean coefficient.", "Modes with a negative Grüneisen parameter, which stiffen as the crystal swells, take 2.2 × 10⁻⁶/K from the mean coefficient, which is 21% of what the rest adds. In the coarser set that share is 18%. They lie at 126 cm⁻¹ on average, with 76% of their kinetic energy on F.", "Zero-point motion changes the static crystal's volume by +0.87%, and warming to 300 K by a further +0.34%, which makes 11.51 Å³ per atom. That takes the bulk modulus from the static crystal's 115.7 GPa to 110.3. The heat capacity at 300 K is 22.9 J/(K·mol of atoms) at constant volume, and 23.1 at constant pressure. Of each, 1.1 is the electrons'.", "The calculated modes' frequencies follow, in cm⁻¹ at the volume of 0 K, with each one's Grüneisen parameter under an even pressure in brackets. At q = (0, 0, 1/6), which stands for 16.7% of the zone: 2 × 50 (0.16), 95 (−5.18), 96 (1.69), 178 (0.31), 2 × 180 (−0.89), 229 (0.03), 2 × 250 (0.99), 2 × 268 (2.40), 333 (2.04), 354 (1.99), 367 (2.29), 2 × 387 (2.91), 426 (2.14). At q = (1/2, 0, 1/6), which stands for 33.3% of the zone: 2 × 89 (−0.74), 2 × 126 (−0.21), 2 × 179 (0.67), 2 × 190 (0.55), 2 × 235 (0.56), 2 × 279 (1.81), 2 × 330 (2.25), 2 × 370 (2.23), 2 × 427 (2.55). At q = (1/2, 1/2, 1/6), which stands for 16.7% of the zone: 2 × 89 (−0.58), 2 × 142 (0.68), 2 × 156 (0.21), 2 × 161 (−1.00), 2 × 271 (2.39), 2 × 285 (0.58), 2 × 337 (1.97), 2 × 386 (2.88), 2 × 402 (2.22). At Z, which stands for 8.3% of the zone: 2 × 147 (−0.37), 2 × 164 (−0.84), 2 × 176 (0.83), 2 × 181 (−0.59), 2 × 240 (1.26), 2 × 319 (1.53), 2 × 327 (1.94), 2 × 353 (3.52), 2 × 414 (2.25). At R, which stands for 16.7% of the zone: 2 × 121 (−0.53), 2 × 151 (0.27), 2 × 159 (−0.80), 2 × 183 (−0.47), 2 × 268 (2.88), 2 × 283 (1.71), 2 × 342 (1.58), 2 × 354 (2.07), 2 × 430 (2.62). At A, which stands for 8.3% of the zone: 2 × 101 (−2.39), 2 × 167 (−0.86), 2 × 187 (0.81), 2 × 194 (0.14), 2 × 224 (1.39), 2 × 307 (1.57), 2 × 337 (1.78), 2 × 355 (3.51), 2 × 422 (2.19). Here q is in the reciprocal axes of the conventional cell.", "In DFT the crystal is stable at the wavevectors that were calculated, near the volume that zero-point motion gives it, and hasn't been tested elsewhere. The electrons are smeared by 0.25 eV, which can hide an instability that comes from states near the Fermi level. The crystal is stable throughout the zone in the learned potential PET-OMat, on a structure that the potential relaxed and DFT didn't. Left out are defects, melting and other changes of phase, and any anharmonicity beyond the modes' shift with strain. The spins keep their order at 0 K, so what its loss does to the volume, which makes Invar and other magnets shrink, is left out too."]}, "run_times": {"this_calculation": ["PBEsol single point, 12 runs (6 atoms, spin-polarised): from 3 s (175 k-points) to 24 s (1,296 k-points) on 4 vCPUs (AMD EPYC), summing to 3.7 min.", "PBEsol single point, 34 runs (spin-polarised): from 26 s (12 atoms, 216 k-points) to 11 min (36 atoms, 96 k-points) on 16 vCPUs, summing to 1.8 h.", "PBEsol single point, 6 runs (36 atoms, spin-polarised): from 2.0 min to 6.8 min (both of those: 72 k-points) on 32 vCPUs, summing to 28 min.", "PBEsol relaxation (6 atoms, 250 k-points, spin-polarised, 7 steps): 19 s on 4 vCPUs (AMD EPYC).", "The learned potential PET-OMat, relaxation, and quasi-harmonic phonons in supercells (6-atom unit cell): 39 s on 4 vCPUs (AMD EPYC).", "PBEsol single point, with its SCF unconverged, 4 runs (spin-polarised): from 4.5 min (24 atoms, 100 k-points) to 12 min (36 atoms, 96 k-points) on 16 vCPUs, summing to 27 min.", "Together these used 51 vCPU-hours."]}}